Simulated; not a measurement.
{"formula": "Cs2AuF4", "space_group": "P4/mmm", "property": "refractive index and optical absorption", "method": {"name": "r²SCAN by independent particles, moved to HSE06's gap, without excitons, local fields, phonons or spin–orbit coupling", "program": "dft", "known_error": "We have no test on magnets, and in our tests on 54 other crystals with direct gaps over 1.2 eV, it missed the refractive index measured below the gap by 3% on average."}, "notes": ["Spin–orbit coupling, which is left out, narrows the band gap by an estimated 0.07 eV, and may move the onsets by as much.", "The onsets share the error of HSE06's gap. We have no test on such magnets, and in our tests on 44 magnetic insulators of 3d metals HSE06 missed the measured gap by 0.7 eV on average.", "The remaining notes are on the crystal's structure and ground state.", "r²SCAN can choose the wrong magnetic order, or give one to a crystal that really has none."], "caution": "Some of these results are doubtful; see the notes after them.", "values": {"refractive_index_at_long_wavelengths": 1.54, "electronic_permittivity": 2.38, "refractive_index_at_589_nm": 1.56, "refractive_index_at_589_nm_by_polarisation": {"across c": 1.58, "along c": 1.53}, "birefringence_at_long_wavelengths": 0.042, "birefringence_at_589_nm": 0.051, "abbe_number": 32, "onset_of_direct_absorption_at_1_per_μm_eV": 2.94, "onset_above_band_gap_eV": 0.04, "onset_of_direct_absorption_at_10_per_μm_eV": 6.05, "direct_absorption_at_589_nm_per_μm": 0, "efficiency_of_an_ideal_solar_cell_0.5_μm_thick_by_direct_absorption_percent": 0.7}, "structure": {"cell": {"a": 6.752, "c": 3.904}, "sites": [["Cs", "2e", 0, 0.5, 0.5], ["Au", "1a", 0, 0, 0], ["F", "4j", 0.2191, 0.2191, 0]], "relaxed_in": "r²SCAN", "starting_structure": "a calculated one from the Alexandria database"}, "ground_state": {"method": "r²SCAN", "program": "dft", "energy_above_hull_meV_per_atom": 39, "magnetic_order": "antiferromagnetic"}, "notes_on_the_results": {"notes": ["Every transition is moved up by 1.49 eV, which makes the least direct gap 2.94 eV, as in HSE06. The band gap in HSE06 is 2.90 eV, and without phonons nothing is absorbed between the two.", "The transition across r²SCAN's least direct gap is weak: its Kane energy 2|p|²/m is 0.01 eV, as a mean over polarisations (0.02 across c and 0.00 along c). No transition at that point up to 3.0 eV higher has a mean Kane energy of 1 eV.", "Some polarisation reaches 1 per μm at 2.94 eV, but from 3.00 to 5.95 eV none does, and only at 6.97 eV do they all. By axis, it is first reached at 2.94 eV across c and 6.97 eV along c. In between, the strongest absorption falls back to 0.00 per μm, at 3.11 eV.", "Up to 10 eV, the mean ε₂, smoothed by 0.1 eV, has 5 peaks, of which the lowest in energy and the most prominent are 0.82 at 6.2 eV, 4.7 at 6.9 eV, 1.8 at 7.7 eV and 1.6 at 9.3 eV.", "Sunlight (AM1.5G) offers 2.5 mA/cm² above the band gap of 2.90 eV, of which a film 500 nm thick on a mirror, with no reflection at its front, absorbs 0.3. With only the radiative loss of a perfect absorber with that gap, a film's efficiency would be 0.7%. That is as uncertain as the absorption near the edge.", "The shift exceeds the gap that it corrects, so the strength of the absorption near the edge is uncertain. Where that absorption is strong, the index is uncertain too, even at long wavelengths. In a magnet one shift for all transitions is crude, and those within an ion's own shell, which colour many such crystals, are missing. If p, d or f levels of Au form a band edge, spin–orbit coupling mixes them, which can brighten a weak or forbidden transition, though not one that parity forbids, and can shrink the spread between polarisations.", "A weaker band lies below the main absorption, and the onset at 1 per μm may be either's.", "The remaining notes are on the crystal's structure and ground state.", "Learned potentials relaxed some other structures of this formula and put them higher, and DFT didn't calculate them, so one may still be lower.", "Without a U, the gap in r²SCAN of a compound with moments on an open d shell can be several times too narrow."]}, "run_times": {"this_property": ["HSE06 single point with band energies (14 atoms, 3×3×3 k-mesh, bands at 6 k-points, spin-polarised): 35 s on 16 vCPUs (Intel Xeon).", "r²SCAN single point with independent-particle optics (14 atoms, 5×5×5 k-mesh, 130 bands, k·p interpolation between the k-points, spin-polarised): 4.8 min on 4 vCPUs (Intel Xeon).", "r²SCAN single point with independent-particle optics (14 atoms, 5×5×5 k-mesh, 1 k-point for the optics, 22 empty bands, spin-polarised): 1.8 min on 4 vCPUs (Intel Xeon).", "Together these used 36 vCPU-minutes."]}}